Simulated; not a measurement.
{"formula": "Gd3Ni7B2", "space_group": "P6_3/mmc", "property": "orbital make-up of the electronic states", "method": {"name": "r²SCAN, with Löwdin's projections of the states", "program": "our DFT code", "known_error": "In our tests on 61 crystals, our DFT code and VASP agreed within 0.05 eV on a centre and 1 point on a share nine times in ten, but another choice of orbitals often changes a share by 10 to 60% of itself, and typically moves a centre by 0.1 eV, or by 0.3 for an early metal's d and 0.7 for a metal's p."}, "notes": ["Our DFT code projects the states on free atoms' orbitals, made orthogonal by Löwdin's method, and our own script averages over energy, so counts and shares are approximate.", "A shell's centre is the mean energy of the middle 80% of its filled states, over all its element's atoms, and its marks are the means around their 10% and 90% points. Its count includes its share of the bonds, so a formally empty shell has one too.", "r²SCAN puts Gd's filled 4f states about 3 eV too high, and its empty ones too low.", "Energies are from the Fermi level, and states are counted down to −12 eV, or −17 for Gd 5d and B 2p. A shell may have gaps between its marks, so its centre is a mean and needn't be a level. Weight in a distant band can pull a mark far out, and the centre too.", "Densities of states are of both spins, and are converged to about 5%, except beside narrow peaks and in dips. Those at the Fermi level are averaged over about 0.1 eV, so beside a steep edge they take in its tail.", "The rest of the states lies in shells that aren't named, such as most elements' outer s, or in no orbital, as between the atoms. Most metals' empty p shells aren't projected on, so their neighbours' counts and shares take in part of that weight.", "The d shell of Gd is wide enough to take in part of the neighbours' states, so its weight in the filled states and at the Fermi level can be too high.", "These states are calculated without spin–orbit coupling, which would split Gd 4f.", "The remaining notes are on the crystal's structure and ground state.", "r²SCAN can choose the wrong magnetic order in a metal."], "caution": "The crystal's structure or ground state is in some doubt; see the notes after the results.", "structure": {"cell": {"a": 5.083, "c": 14.214}, "sites": [["Gd", "2c", "1/3", "2/3", 0.25], ["Gd", "4f", "1/3", "2/3", 0.0315], ["Ni", "2a", 0, 0, 0], ["Ni", "12k", 0.1652, 0.3304, 0.6503], ["B", "2b", 0, 0, 0.25], ["B", "2d", "1/3", "2/3", 0.75]], "relaxed_in": "r²SCAN", "starting_structure": "a calculated one from the Materials Project"}, "values": {"filled_shells": {"Gd 5d": {"electrons_per_atom": 2.4, "centre_eV": -2.8, "lower_mark_eV": -5.8, "upper_mark_eV": -0.7}, "Gd 4f": {"electrons_per_atom": 7.1, "centre_eV": -5.13, "lower_mark_eV": -5.3, "upper_mark_eV": -4.9}, "Ni 3d": {"electrons_per_atom": 8.8, "centre_eV": -2.39, "lower_mark_eV": -4.0, "upper_mark_eV": -1.2}, "B 2p": {"electrons_per_atom": 2.7, "centre_eV": -4.41, "lower_mark_eV": -6.5, "upper_mark_eV": -1.3}}, "states_at_the_fermi_level_per_eV_per_atom": 0.42, "mean_states_per_eV_per_atom_in_ranges_from_the_fermi_level": {"−1.5 to 0 eV": 0.74, "−0.3 to 0 eV": 0.36, "0 to 0.3 eV": 0.56, "0 to 1.5 eV": 0.71}, "shares_at_the_fermi_level_percent": {"Ni 3d": 51, "Gd 5d": 24, "B 2p": 10, "Gd 4f": 2, "the rest": 13}, "states_at_the_fermi_level_per_eV_per_atom_of_its_element": {"Gd 5d": 0.41, "Gd 4f": 0.028, "Ni 3d": 0.37, "B 2p": 0.25}}, "ground_state": {"method": "r²SCAN", "program": "our DFT code", "energy_above_hull_meV_per_atom": 0, "magnetic_order": "ferrimagnetic", "kind_of_order_is_decided_in_this_method": false}, "notes_on_the_results": {"notes": ["Within 1.5 eV of the Fermi level the density of states, per eV and atom and averaged over about 0.1 eV, is highest (2.20) at the lower end of that range. Within 1.5 eV of the Fermi level it is lowest (0.33) at −0.30 eV.", "The remaining notes are on the crystal's structure and ground state.", "The magnetic order is undecided, since the lowest states are too close to rank with confidence."]}, "run_times": {"this_property": ["Our DFT code, r²SCAN single point with density of states (24 atoms, 192 k-points, 1,125-point k-mesh for the density of states, spin-polarised): 2.9 min on 16 vCPUs (AMD EPYC)."]}}